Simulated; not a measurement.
{"fragment": "CH3CH2CHCH2", "formula": "C4H8", "face": "Ir(100)", "about": "Part of a network of reactions for the thermal atomic layer deposition of Ir on itself. The slab was cut from the crystal at rev-vdW-DF2's lattice (a = 3.859 Å), and is 7.7 Å thick, with its lowest 60% of atoms held. In rev-vdW-DF2 its surface energy is 22% above that of the lowest face that was tried, (111). In rev-vdW-DF2's tests of this slab with Cl, CO and an adatom, a finer k-mesh than the energies' moved an energy of adsorption by up to 0.009 eV (0.5%), a wider cell (where the site was the same) by 0.02 eV (0.9%), and more held layers by 0.06 eV (3.3%), where the percentages are of those energies' mean size. This face is as it was cut. A real clean Ir(100) takes on a denser, nearly hexagonal top layer, which many adsorbates undo, and which wasn't calculated.", "method": "Plane-wave PAW DFT. rev-vdW-DF2 made the structures and vibrations, from starts that learned potentials proposed, and r²SCAN+rVV10, optB88-vdW and RPBE are single points on those structures. optB88-vdW is close kin to rev-vdW-DF2, so their agreement shows little, and RPBE has no dispersion, so it binds large fragments too weakly. A star marks what is adsorbed. Each fragment is alone in its cell on a clean face, where a film that grows is crowded and rough. Energies are electronic, with no zero-point energy unless they say so. The slab is Ir80, with its lowest 48 atoms held, in a cell of 1.19 nm² by 25 Å, with a dipole correction. Its k-mesh is 2×2 shifted for structures and 3×3 shifted for energies, which are extrapolated from a Gaussian smearing of 0.2 eV. Each energy had a search for lower electronic states. rev-vdW-DF2's also tested for a magnet, and the other methods have spin only where it found one. Free molecules and solids were relaxed in rev-vdW-DF2 too, in cells and meshes of their own, and each method has one cutoff for them and the slab. Atoms count as bonded within 1.22 times the sum of their covalent radii plus 0.1 Å, and hollows of different stacking aren't told apart. Wavenumbers are with the slab held still, so by the reduced mass the stretch of a bond to one of its atoms is too low, by up to about half where that atom is much the lighter.", "search": "The learned potential PET-MAD relaxed 112 starts, which were made by docking it at random sites. It then tried 64 changes to the lowest. Another learned potential relaxed 144 more starts. DFT relaxed 5 of the proposed structures.", "known_errors": ["Against 9 binding energies of H, O and small molecules on Ru, Rh and Ir, derived from measurements, the mean absolute error was 0.33 eV (29% of the mean size) in rev-vdW-DF2, 0.49 (43%) in r²SCAN+rVV10, 0.33 (29%) in optB88-vdW and 0.29 (25%) in RPBE. In rev-vdW-DF2, all of them were too strong. RPBE's error is mostly that of NH₃ and two alkanes, which it binds too weakly or not at all. In rev-vdW-DF2, 7 differences between them of over 0.2 eV (0.61 on average) were 25% off, and 100% had the right sign. So rev-vdW-DF2 missed our pass mark (0.2 eV and 25%, with differences under 50% off and 85% right in sign). Trends between faces are barely tested. No measured case had a halogen, a precursor or a large ligand, or was on Mo or a compound.", "A random 75 early fragments were searched again, about three times as hard and from another seed. In rev-vdW-DF2 that found a state over 0.1 eV lower (3% of a mean formation energy) in 6 of them, by at most 0.8 eV. The larger ones among them had had about 50 to 65 starts on PET-MAD, where later ones have 112."], "first_starts_that_became_something_else_on_PET-MAD": {"CH3CH2CHCH* + H*": 5}, "adsorption_energy_eV": {"reaction": "CH3CH2CHCH2(g) → CH3CH2CHCH2*", "rev-vdW-DF2": -1.78, "r²SCAN+rVV10": -2.07, "optB88-vdW": -1.74, "RPBE": -0.6, "range": "1.47 eV, 95% of their mean size (0.33 eV without RPBE)", "signs": "agree"}, "formation_energy_eV": {"reaction": "4 CH4(g) → CH3CH2CHCH2* + 4 H2(g)", "rev-vdW-DF2": 1.69, "r²SCAN+rVV10": 1.83, "optB88-vdW": 1.69, "RPBE": 3.23, "range": "1.54 eV, 73% of their mean size (0.14 eV without RPBE)", "signs": "agree"}, "desorption": {"about": "Whole, by detailed balance with an ideal gas, assuming that every collision sticks with no barrier, on 15 sites a nm². It may react sooner. The adsorbate's atoms vibrate harmonically on a rigid slab, with imaginary modes and those under 50 cm⁻¹ raised to that, which understates the entropy of what is loosely bound.", "°C": [200, 300, 400], "rev-vdW-DF2_zero_point_change_on_adsorbing_eV": -0.02, "free_energy_of_adsorption_at_10_Pa_eV": {"rev-vdW-DF2": [-0.47, -0.19, 0.08], "r²SCAN+rVV10": [-0.76, -0.48, -0.21], "optB88-vdW": [-0.44, -0.16, 0.11], "RPBE": [0.71, 0.98, 1.26]}, "log10_rate_constant_per_s": {"rev-vdW-DF2": [-0.9, 2.3, 4.5], "r²SCAN+rVV10": [-4.0, -0.3, 2.4], "optB88-vdW": [-0.6, 2.6, 4.8], "RPBE": [11.6, 12.7, 13.4], "range": [15.6, 13.0, 11.0], "range_without_RPBE": [3.4, 2.9, 2.4]}}, "in_rev-vdW-DF2": {"bonded": "C to 1 Ir (×2)", "bonds_to_the_slab_Å": {"C1–Ir(s)": [2.14], "C4–Ir(s)": [2.16]}, "own_bonds_Å": {"C1–C4": 1.49, "C4–C6": 1.52, "C6–C9": 1.52}, "bader_charge_e": -0.06, "bader_charges_e": {"C1": -0.12, "C4": -0.09, "C6": 0.04, "C9": 0.02}, "work_function_eV": {"clean": 5.81, "with_it": 5.17}, "d_band_centre_of_the_bonded_atoms_when_clean_eV": -2.02, "largest_move_of_a_slab_atom_Å": 0.06, "wavenumbers_cm-1": "43 91 113 142 164 231 296 382 455 532 649 733 841 906 975 1001 1023 1040 1075 1137 1216 1249 1303 1344 1373 1381 1403 1423 2758 2777 2887 2916 2933 2966 3001 3015", "poses_and_their_eV_above_it_on_the_structures_mesh": [["C to 1 Ir (×2)", 0.0], ["C to 1 Ir (×2)", 0.03], ["C to 2 Ir; H to 1 Ir; C to 1 Ir", 0.27]], "structure_Å": "C1 0.00 0.00 2.09; H2 -0.38 0.95 2.50; H3 -0.52 -0.86 2.55; C4 1.49 -0.10 2.14; H5 1.82 -1.12 2.44; C6 2.21 0.96 2.96; H7 2.11 1.95 2.46; H8 1.66 1.07 3.92; C9 3.67 0.65 3.26; H10 4.13 1.45 3.86; H11 4.26 0.57 2.32; H12 3.77 -0.30 3.80; Ir(s) -0.65 -0.06 0.05; Ir(s) 2.04 -0.07 0.05"}, "run_times": ["a search for a fragment's poses with the learned potential PET-MAD (92 atoms): 563 s on 16 vCPUs (AMD EPYC).", "relaxations with a learned potential, and not DFT (92 atoms): 20 s on one shared H100.", "rev-vdW-DF2 relaxation of a slab, 6 runs (80 to 92 atoms): 58 to 590 s each on 16 vCPUs (AMD EPYC, Intel Xeon).", "rev-vdW-DF2 single point on a slab, with a search for lower electronic states, 3 runs (80 to 92 atoms): 29 to 641 s each on 16 vCPUs (AMD EPYC).", "r²SCAN+rVV10 single point on a slab, with a search for lower electronic states, 2 runs (80 to 92 atoms): 193 to 692 s each on 16 vCPUs (AMD EPYC, Intel Xeon).", "optB88-vdW single point on a slab, with a search for lower electronic states, 2 runs (80 to 92 atoms): 49 to 133 s each on 16 vCPUs (AMD EPYC, Intel Xeon).", "RPBE single point on a slab, with a search for lower electronic states, 2 runs (80 to 92 atoms): 56 to 92 s each on 16 vCPUs (AMD EPYC, Intel Xeon).", "rev-vdW-DF2 force constants of an adsorbate by finite differences in the DFT code, 2 runs (92 atoms): 809 to 822 s each on 16 vCPUs (AMD EPYC)."]}